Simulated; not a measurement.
{"formula": "Mg3Au4Al7", "space_group": "C2/m", "property": "Mössbauer parameters", "of": {"nucleus": "197Au"}, "method": {"name": "r²SCAN", "program": "dft", "known_error": "Those of linear gold(I) were 11 to 38% too small, and those of square-planar gold(III) up to 1.9 mm/s off, most of all where the measured one is near zero."}, "notes": ["Spin–orbit coupling is left out, which can move the gradients at and beside Au. In our tests it moved some heavy elements' by next to nothing, and Bi's in Bi₂Se₃ by over half.", "The line was fitted to shifts from −1.47 to +2.45 mm/s, so one outside that range may be further off."], "structure": {"cell": {"a": 14.834, "b": 4.124, "c": 9.746, "beta": 123.13}, "sites": [["Mg", "2a", 0, 0, 0], ["Mg", "4i", 0.3102, 0, 0.3046], ["Au", "4i", 0.1121, 0, 0.8233], ["Au", "4i", 0.3348, 0, 0.7405], ["Al", "2c", 0, 0, 0.5], ["Al", "4i", 0.1654, 0, 0.4322], ["Al", "4i", 0.3227, 0, 0.988], ["Al", "4i", 0.4843, 0, 0.6813]], "relaxed_in": "r²SCAN", "starting_structure": "a calculated one from the Alexandria database"}, "values": {"sites": {"Au1": {"isomer_shift_mm_per_s": null, "quadrupole_splitting_mm_per_s": 2.27, "Vzz_1e21_V_per_m2": 19.5, "asymmetry": 0.79, "Vzz_axis": "at 83° to its shortest bond (to Al)"}, "Au2": {"isomer_shift_mm_per_s": null, "quadrupole_splitting_mm_per_s": -2.06, "Vzz_1e21_V_per_m2": -18.5, "asymmetry": 0.56, "Vzz_axis": "towards a neighbouring Al"}}}, "ground_state": {"method": "r²SCAN", "program": "dft", "energy_above_hull_meV_per_atom": 77, "magnetic_order": "none"}, "notes_on_the_results": {"notes": ["The parameters are for atoms at rest. Velocities are for the γ ray of 77.3 keV. The splitting has the sign of eQVzz, for the ground level's tabulated quadrupole moment Q of +547 mb (Stone, IAEA, INDC(NDS)-0833, 2021). A site's number counts its element's sites in the structure's order.", "At Au1 the isomer shift comes out as +5.70 mm/s.", "At Au2 the isomer shift comes out as +5.60 mm/s.", "By Löwdin's projections in the DFT code, Au1's d orbitals hold 9.59 electrons, and dxy + dx²−y² − (dxz + dyz)/2 − dz² is −0.08, with z along the axis of Vzz; Au2's d orbitals hold 9.62 electrons, and dxy + dx²−y² − (dxz + dyz)/2 − dz² is +0.03, with z along the axis of Vzz. These counts move charge from anions to cations, so they compare only between sites with like neighbours, and to about 0.03 electron. A positive imbalance makes Vzz more positive, but uneven p orbitals, which aren't counted, often outweigh it.", "The isomer shift is against a source in Pt, from the density at the nucleus by a straight line that is fitted to the measured shifts of 12 sites. It misses those by nearly a fifth of their range, so the shift isn't given as a value."]}, "run_times": {"this_property": ["r²SCAN single point with electric field gradients (14 atoms, 756 k-points): 3.5 min on 4 vCPUs (Intel Xeon).", "r²SCAN single point with electric field gradients on a coarser k-mesh as a check (14 atoms, 375 k-points): 61 s on 4 vCPUs (Intel Xeon).", "r²SCAN single point (14 atoms, 375 k-points): 15 s on 16 vCPUs (AMD EPYC).", "Together these used 22 vCPU-minutes."]}}